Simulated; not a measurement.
{"series": "A molecule breaks one of a surface atom's bonds (the etchant: H₂O; the surface: Si(110), with one H on each top Si atom; the site: 1; the bond: to H; the atom's end groups: H; the atom's bonds to the solid: 3)", "what_changes": "the proton's relay", "about": "These values are gathered from the members' own records, and the series may have further members that aren't given here. A pair of members is compared in the methods that have both. The methods disagree on it if two put it in opposite orders, each by more than any stated margin, and it's otherwise too close to tell if one is within that margin. Signs are counted likewise. A percentage is null where the mean size is within the margin. Agreement between methods doesn't show that they're right.", "quantities": [{"quantity": "the barrier from the lowest earlier minimum on the surface to the saddle, in eV", "methods_and_checks": ["Plane-wave PAW DFT on slabs in VASP 6.6.1, with no zero-point terms. A learned potential proposed the structures, r²SCAN+rVV10 converged them, and any other method is a single point on those. Where 17 saddles from the same search were set against experiments, mostly for small molecules on silicon and metals, r²SCAN+rVV10's energy from the gas was off by 0.38 eV on average (70% of their mean size), and too low in 16. Against seven measured activation energies of eliminations from silanes, halodisilanes and germanes in the gas, r²SCAN+rVV10 with zero-point terms was off by 0.18 eV on average (8%), and missed our mark on the changes between like reactions (0.28 eV off, or about 100% of their mean size). On those molecules ωB97M-V (7%) and CCSD(T) (5%) met our marks. The highest step of one atom's removal didn't predict the measured activation energies of eight whole etches of Si and SiO₂, and missed our mark. Three of those, all by halogens or their atoms, had a stage for which no path to a stable product was found, and the other five were off by 0.8 eV on average (about 80%). These checks, and any counts of repeated searches, are from calculations in our DFT code, another code. The quickest 26 of 28 steps that were searched afresh in both codes had the same sort of outcome, though in one a search found only a part of the path. Their r²SCAN+rVV10 barriers and other energies differed by a mean 0.018 eV (under 2%), and by at most 0.05 eV but for two reaction energies (0.13 and 0.28 eV), whose searches probably found different products. The other 2 weren't compared. RPBE has no dispersion term, so can put a state that dispersion binds, as it does a large adsorbed molecule, far too high. The methods' agreement is therefore also counted without it. A value “on a cluster” is a hybrid's on the slab, corrected to the named method on a cluster that is cut from it, and so isn't independent of that hybrid's."], "members": [{"member": "H₂O", "r²SCAN+rVV10": 1.31, "CCSD(T) on a cluster": 1.77, "HSE06-D3(BJ)": 1.45, "rev-vdW-DF2": 1.31, "RPBE": 1.77, "ωB97M-V on a cluster": 1.65}, {"member": "NH₃", "r²SCAN+rVV10": 0.95, "CCSD(T) on a cluster": 1.26, "HSE06-D3(BJ)": 1.04, "rev-vdW-DF2": 0.95, "RPBE": 1.34, "ωB97M-V on a cluster": 1.19}, {"member": "none", "r²SCAN+rVV10": 1.5, "CCSD(T) on a cluster": 1.81, "HSE06-D3(BJ)": 1.6, "rev-vdW-DF2": 1.45, "RPBE": 1.74, "ωB97M-V on a cluster": 1.68}], "agreement": {"margin": 0.03, "all methods but CCSD(T) on a cluster and RPBE and ωB97M-V on a cluster": {"on_each_member's_sign": {"agree": 3, "disagree": 0}, "on_each_pair's_order": {"agree": 3, "disagree": 0}}, "all methods": {"on_each_member's_sign": {"agree": 3, "disagree": 0}, "on_each_pair's_order": {"agree": 2, "disagree": 0, "too_close_to_tell": 1}}, "HSE06-D3(BJ) against r²SCAN+rVV10": {"on_each_member's_sign": {"agree": 3, "disagree": 0}, "on_each_pair's_order": {"agree": 3, "disagree": 0}, "mean_difference": 0.11, "mean_absolute_difference_as_percent_of_the_mean_size": 8.8, "mean_absolute_difference_in_changes_between_members_as_percent_of_their_mean_size": 9.1}, "rev-vdW-DF2 against r²SCAN+rVV10": {"on_each_member's_sign": {"agree": 3, "disagree": 0}, "on_each_pair's_order": {"agree": 3, "disagree": 0}, "mean_difference": -0.0167, "mean_absolute_difference_as_percent_of_the_mean_size": 1.3, "mean_absolute_difference_in_changes_between_members_as_percent_of_their_mean_size": 9.1}, "CCSD(T) on a cluster against r²SCAN+rVV10": {"on_each_member's_sign": {"agree": 3, "disagree": 0}, "on_each_pair's_order": {"agree": 3, "disagree": 0}, "mean_difference": 0.36, "mean_absolute_difference_as_percent_of_the_mean_size": 28.7, "mean_absolute_difference_in_changes_between_members_as_percent_of_their_mean_size": 27.3}, "RPBE against r²SCAN+rVV10": {"on_each_member's_sign": {"agree": 3, "disagree": 0}, "on_each_pair's_order": {"agree": 2, "disagree": 0, "too_close_to_tell": 1}, "mean_difference": 0.363, "mean_absolute_difference_as_percent_of_the_mean_size": 29.0, "mean_absolute_difference_in_changes_between_members_as_percent_of_their_mean_size": 40.0}, "ωB97M-V on a cluster against r²SCAN+rVV10": {"on_each_member's_sign": {"agree": 3, "disagree": 0}, "on_each_pair's_order": {"agree": 2, "disagree": 0, "too_close_to_tell": 1}, "mean_difference": 0.253, "mean_absolute_difference_as_percent_of_the_mean_size": 20.2, "mean_absolute_difference_in_changes_between_members_as_percent_of_their_mean_size": 29.1}}}, {"quantity": "the largest rise on the whole way from the reactants to the products, any desorption included, in eV", "methods_and_checks": ["Plane-wave PAW DFT on slabs in VASP 6.6.1, with no zero-point terms. A learned potential proposed the structures, r²SCAN+rVV10 converged them, and any other method is a single point on those. Where 17 saddles from the same search were set against experiments, mostly for small molecules on silicon and metals, r²SCAN+rVV10's energy from the gas was off by 0.38 eV on average (70% of their mean size), and too low in 16. Against seven measured activation energies of eliminations from silanes, halodisilanes and germanes in the gas, r²SCAN+rVV10 with zero-point terms was off by 0.18 eV on average (8%), and missed our mark on the changes between like reactions (0.28 eV off, or about 100% of their mean size). On those molecules ωB97M-V (7%) and CCSD(T) (5%) met our marks. The highest step of one atom's removal didn't predict the measured activation energies of eight whole etches of Si and SiO₂, and missed our mark. Three of those, all by halogens or their atoms, had a stage for which no path to a stable product was found, and the other five were off by 0.8 eV on average (about 80%). These checks, and any counts of repeated searches, are from calculations in our DFT code, another code. The quickest 26 of 28 steps that were searched afresh in both codes had the same sort of outcome, though in one a search found only a part of the path. Their r²SCAN+rVV10 barriers and other energies differed by a mean 0.018 eV (under 2%), and by at most 0.05 eV but for two reaction energies (0.13 and 0.28 eV), whose searches probably found different products. The other 2 weren't compared. RPBE has no dispersion term, so can put a state that dispersion binds, as it does a large adsorbed molecule, far too high. The methods' agreement is therefore also counted without it. A value “on a cluster” is a hybrid's on the slab, corrected to the named method on a cluster that is cut from it, and so isn't independent of that hybrid's."], "members": [{"member": "H₂O", "r²SCAN+rVV10": 1.31, "CCSD(T) on a cluster": 1.77, "HSE06-D3(BJ)": 1.45, "rev-vdW-DF2": 1.31, "RPBE": 1.77, "ωB97M-V on a cluster": 1.65}, {"member": "NH₃", "r²SCAN+rVV10": 0.95, "CCSD(T) on a cluster": 1.26, "HSE06-D3(BJ)": 1.04, "rev-vdW-DF2": 0.95, "RPBE": 1.34, "ωB97M-V on a cluster": 1.19}, {"member": "none", "r²SCAN+rVV10": 1.5, "CCSD(T) on a cluster": 1.81, "HSE06-D3(BJ)": 1.6, "rev-vdW-DF2": 1.45, "RPBE": 1.79, "ωB97M-V on a cluster": 1.68}], "agreement": {"margin": 0.03, "all methods but CCSD(T) on a cluster and RPBE and ωB97M-V on a cluster": {"on_each_member's_sign": {"agree": 3, "disagree": 0}, "on_each_pair's_order": {"agree": 3, "disagree": 0}}, "all methods": {"on_each_member's_sign": {"agree": 3, "disagree": 0}, "on_each_pair's_order": {"agree": 2, "disagree": 0, "too_close_to_tell": 1}}, "HSE06-D3(BJ) against r²SCAN+rVV10": {"on_each_member's_sign": {"agree": 3, "disagree": 0}, "on_each_pair's_order": {"agree": 3, "disagree": 0}, "mean_difference": 0.11, "mean_absolute_difference_as_percent_of_the_mean_size": 8.8, "mean_absolute_difference_in_changes_between_members_as_percent_of_their_mean_size": 9.1}, "rev-vdW-DF2 against r²SCAN+rVV10": {"on_each_member's_sign": {"agree": 3, "disagree": 0}, "on_each_pair's_order": {"agree": 3, "disagree": 0}, "mean_difference": -0.0167, "mean_absolute_difference_as_percent_of_the_mean_size": 1.3, "mean_absolute_difference_in_changes_between_members_as_percent_of_their_mean_size": 9.1}, "CCSD(T) on a cluster against r²SCAN+rVV10": {"on_each_member's_sign": {"agree": 3, "disagree": 0}, "on_each_pair's_order": {"agree": 3, "disagree": 0}, "mean_difference": 0.36, "mean_absolute_difference_as_percent_of_the_mean_size": 28.7, "mean_absolute_difference_in_changes_between_members_as_percent_of_their_mean_size": 27.3}, "RPBE against r²SCAN+rVV10": {"on_each_member's_sign": {"agree": 3, "disagree": 0}, "on_each_pair's_order": {"agree": 2, "disagree": 0, "too_close_to_tell": 1}, "mean_difference": 0.38, "mean_absolute_difference_as_percent_of_the_mean_size": 30.3, "mean_absolute_difference_in_changes_between_members_as_percent_of_their_mean_size": 30.9}, "ωB97M-V on a cluster against r²SCAN+rVV10": {"on_each_member's_sign": {"agree": 3, "disagree": 0}, "on_each_pair's_order": {"agree": 2, "disagree": 0, "too_close_to_tell": 1}, "mean_difference": 0.253, "mean_absolute_difference_as_percent_of_the_mean_size": 20.2, "mean_absolute_difference_in_changes_between_members_as_percent_of_their_mean_size": 29.1}}}, {"quantity": "the saddle's energy from the gas, in eV", "methods_and_checks": ["Plane-wave PAW DFT on slabs in VASP 6.6.1, with no zero-point terms. A learned potential proposed the structures, r²SCAN+rVV10 converged them, and any other method is a single point on those. Where 17 saddles from the same search were set against experiments, mostly for small molecules on silicon and metals, r²SCAN+rVV10's energy from the gas was off by 0.38 eV on average (70% of their mean size), and too low in 16. Against seven measured activation energies of eliminations from silanes, halodisilanes and germanes in the gas, r²SCAN+rVV10 with zero-point terms was off by 0.18 eV on average (8%), and missed our mark on the changes between like reactions (0.28 eV off, or about 100% of their mean size). On those molecules ωB97M-V (7%) and CCSD(T) (5%) met our marks. The highest step of one atom's removal didn't predict the measured activation energies of eight whole etches of Si and SiO₂, and missed our mark. Three of those, all by halogens or their atoms, had a stage for which no path to a stable product was found, and the other five were off by 0.8 eV on average (about 80%). These checks, and any counts of repeated searches, are from calculations in our DFT code, another code. The quickest 26 of 28 steps that were searched afresh in both codes had the same sort of outcome, though in one a search found only a part of the path. Their r²SCAN+rVV10 barriers and other energies differed by a mean 0.018 eV (under 2%), and by at most 0.05 eV but for two reaction energies (0.13 and 0.28 eV), whose searches probably found different products. The other 2 weren't compared. RPBE has no dispersion term, so can put a state that dispersion binds, as it does a large adsorbed molecule, far too high. The methods' agreement is therefore also counted without it. A value “on a cluster” is a hybrid's on the slab, corrected to the named method on a cluster that is cut from it, and so isn't independent of that hybrid's."], "members": [{"member": "H₂O", "r²SCAN+rVV10": 0.78, "CCSD(T) on a cluster": 1.31, "HSE06-D3(BJ)": 0.96, "rev-vdW-DF2": 0.82, "RPBE": 1.67, "ωB97M-V on a cluster": 1.16}, {"member": "NH₃", "r²SCAN+rVV10": 0.34, "CCSD(T) on a cluster": 0.75, "HSE06-D3(BJ)": 0.47, "rev-vdW-DF2": 0.38, "RPBE": 1.21, "ωB97M-V on a cluster": 0.63}, {"member": "none", "r²SCAN+rVV10": 1.37, "CCSD(T) on a cluster": 1.7, "HSE06-D3(BJ)": 1.47, "rev-vdW-DF2": 1.32, "RPBE": 1.79, "ωB97M-V on a cluster": 1.56}], "agreement": {"margin": 0.03, "all methods but CCSD(T) on a cluster and RPBE and ωB97M-V on a cluster": {"on_each_member's_sign": {"agree": 3, "disagree": 0}, "on_each_pair's_order": {"agree": 3, "disagree": 0}}, "all methods": {"on_each_member's_sign": {"agree": 3, "disagree": 0}, "on_each_pair's_order": {"agree": 3, "disagree": 0}}, "HSE06-D3(BJ) against r²SCAN+rVV10": {"on_each_member's_sign": {"agree": 3, "disagree": 0}, "on_each_pair's_order": {"agree": 3, "disagree": 0}, "mean_difference": 0.137, "mean_absolute_difference_as_percent_of_the_mean_size": 16.5, "mean_absolute_difference_in_changes_between_members_as_percent_of_their_mean_size": 7.8}, "rev-vdW-DF2 against r²SCAN+rVV10": {"on_each_member's_sign": {"agree": 3, "disagree": 0}, "on_each_pair's_order": {"agree": 3, "disagree": 0}, "mean_difference": 0.01, "mean_absolute_difference_as_percent_of_the_mean_size": 5.2, "mean_absolute_difference_in_changes_between_members_as_percent_of_their_mean_size": 8.7}, "CCSD(T) on a cluster against r²SCAN+rVV10": {"on_each_member's_sign": {"agree": 3, "disagree": 0}, "on_each_pair's_order": {"agree": 3, "disagree": 0}, "mean_difference": 0.423, "mean_absolute_difference_as_percent_of_the_mean_size": 51.0, "mean_absolute_difference_in_changes_between_members_as_percent_of_their_mean_size": 19.4}, "RPBE against r²SCAN+rVV10": {"on_each_member's_sign": {"agree": 3, "disagree": 0}, "on_each_pair's_order": {"agree": 3, "disagree": 0}, "mean_difference": 0.727, "mean_absolute_difference_as_percent_of_the_mean_size": 87.6, "mean_absolute_difference_in_changes_between_members_as_percent_of_their_mean_size": 45.6}, "ωB97M-V on a cluster against r²SCAN+rVV10": {"on_each_member's_sign": {"agree": 3, "disagree": 0}, "on_each_pair's_order": {"agree": 3, "disagree": 0}, "mean_difference": 0.287, "mean_absolute_difference_as_percent_of_the_mean_size": 34.5, "mean_absolute_difference_in_changes_between_members_as_percent_of_their_mean_size": 18.4}}}, {"quantity": "the adsorption energy, in eV", "methods_and_checks": ["Plane-wave PAW DFT on slabs in VASP 6.6.1, with no zero-point terms. A learned potential proposed the structures, r²SCAN+rVV10 converged them, and any other method is a single point on those. Where 17 saddles from the same search were set against experiments, mostly for small molecules on silicon and metals, r²SCAN+rVV10's energy from the gas was off by 0.38 eV on average (70% of their mean size), and too low in 16. Against seven measured activation energies of eliminations from silanes, halodisilanes and germanes in the gas, r²SCAN+rVV10 with zero-point terms was off by 0.18 eV on average (8%), and missed our mark on the changes between like reactions (0.28 eV off, or about 100% of their mean size). On those molecules ωB97M-V (7%) and CCSD(T) (5%) met our marks. The highest step of one atom's removal didn't predict the measured activation energies of eight whole etches of Si and SiO₂, and missed our mark. Three of those, all by halogens or their atoms, had a stage for which no path to a stable product was found, and the other five were off by 0.8 eV on average (about 80%). These checks, and any counts of repeated searches, are from calculations in our DFT code, another code. The quickest 26 of 28 steps that were searched afresh in both codes had the same sort of outcome, though in one a search found only a part of the path. Their r²SCAN+rVV10 barriers and other energies differed by a mean 0.018 eV (under 2%), and by at most 0.05 eV but for two reaction energies (0.13 and 0.28 eV), whose searches probably found different products. The other 2 weren't compared. RPBE has no dispersion term, so can put a state that dispersion binds, as it does a large adsorbed molecule, far too high. The methods' agreement is therefore also counted without it. A value “on a cluster” is a hybrid's on the slab, corrected to the named method on a cluster that is cut from it, and so isn't independent of that hybrid's."], "members": [{"member": "H₂O", "r²SCAN+rVV10": -0.53, "CCSD(T) on a cluster": -0.46, "HSE06-D3(BJ)": -0.49, "rev-vdW-DF2": -0.49, "RPBE": -0.09, "ωB97M-V on a cluster": -0.49}, {"member": "NH₃", "r²SCAN+rVV10": -0.6, "CCSD(T) on a cluster": -0.51, "HSE06-D3(BJ)": -0.57, "rev-vdW-DF2": -0.58, "RPBE": -0.13, "ωB97M-V on a cluster": -0.56}, {"member": "none", "r²SCAN+rVV10": -0.14, "CCSD(T) on a cluster": -0.11, "HSE06-D3(BJ)": -0.13, "rev-vdW-DF2": -0.13, "RPBE": 0.05, "ωB97M-V on a cluster": -0.12}], "agreement": {"margin": 0.03, "all methods but CCSD(T) on a cluster and RPBE and ωB97M-V on a cluster": {"on_each_member's_sign": {"agree": 3, "disagree": 0}, "on_each_pair's_order": {"agree": 3, "disagree": 0}}, "all methods": {"on_each_member's_sign": {"agree": 2, "disagree": 1}, "on_each_pair's_order": {"agree": 3, "disagree": 0}}, "HSE06-D3(BJ) against r²SCAN+rVV10": {"on_each_member's_sign": {"agree": 3, "disagree": 0}, "on_each_pair's_order": {"agree": 3, "disagree": 0}, "mean_difference": 0.0267, "mean_absolute_difference_as_percent_of_the_mean_size": 6.3, "mean_absolute_difference_in_changes_between_members_as_percent_of_their_mean_size": 6.5}, "rev-vdW-DF2 against r²SCAN+rVV10": {"on_each_member's_sign": {"agree": 3, "disagree": 0}, "on_each_pair's_order": {"agree": 3, "disagree": 0}, "mean_difference": 0.0233, "mean_absolute_difference_as_percent_of_the_mean_size": 5.5, "mean_absolute_difference_in_changes_between_members_as_percent_of_their_mean_size": 6.5}, "CCSD(T) on a cluster against r²SCAN+rVV10": {"on_each_member's_sign": {"agree": 3, "disagree": 0}, "on_each_pair's_order": {"agree": 3, "disagree": 0}, "mean_difference": 0.0633, "mean_absolute_difference_as_percent_of_the_mean_size": 15.0, "mean_absolute_difference_in_changes_between_members_as_percent_of_their_mean_size": 13.0}, "RPBE against r²SCAN+rVV10": {"on_each_member's_sign": {"agree": 2, "disagree": 1}, "on_each_pair's_order": {"agree": 3, "disagree": 0}, "mean_difference": 0.367, "mean_absolute_difference_as_percent_of_the_mean_size": 86.6, "mean_absolute_difference_in_changes_between_members_as_percent_of_their_mean_size": 60.9}, "ωB97M-V on a cluster against r²SCAN+rVV10": {"on_each_member's_sign": {"agree": 3, "disagree": 0}, "on_each_pair's_order": {"agree": 3, "disagree": 0}, "mean_difference": 0.0333, "mean_absolute_difference_as_percent_of_the_mean_size": 7.9, "mean_absolute_difference_in_changes_between_members_as_percent_of_their_mean_size": 4.3}}}, {"quantity": "the reaction energy, in eV", "methods_and_checks": ["Plane-wave PAW DFT on slabs in VASP 6.6.1, with no zero-point terms. A learned potential proposed the structures, r²SCAN+rVV10 converged them, and any other method is a single point on those. Where 17 saddles from the same search were set against experiments, mostly for small molecules on silicon and metals, r²SCAN+rVV10's energy from the gas was off by 0.38 eV on average (70% of their mean size), and too low in 16. Against seven measured activation energies of eliminations from silanes, halodisilanes and germanes in the gas, r²SCAN+rVV10 with zero-point terms was off by 0.18 eV on average (8%), and missed our mark on the changes between like reactions (0.28 eV off, or about 100% of their mean size). On those molecules ωB97M-V (7%) and CCSD(T) (5%) met our marks. The highest step of one atom's removal didn't predict the measured activation energies of eight whole etches of Si and SiO₂, and missed our mark. Three of those, all by halogens or their atoms, had a stage for which no path to a stable product was found, and the other five were off by 0.8 eV on average (about 80%). These checks, and any counts of repeated searches, are from calculations in our DFT code, another code. The quickest 26 of 28 steps that were searched afresh in both codes had the same sort of outcome, though in one a search found only a part of the path. Their r²SCAN+rVV10 barriers and other energies differed by a mean 0.018 eV (under 2%), and by at most 0.05 eV but for two reaction energies (0.13 and 0.28 eV), whose searches probably found different products. The other 2 weren't compared. RPBE has no dispersion term, so can put a state that dispersion binds, as it does a large adsorbed molecule, far too high. The methods' agreement is therefore also counted without it. A value “on a cluster” is a hybrid's on the slab, corrected to the named method on a cluster that is cut from it, and so isn't independent of that hybrid's. A relay comes back unchanged, so it can't change this energy. Any differences here only show which forms of the surface and the product each case's search found."], "members": [{"member": "H₂O", "r²SCAN+rVV10": -0.62, "CCSD(T) on a cluster": -0.54, "HSE06-D3(BJ)": -0.48, "rev-vdW-DF2": -0.61, "RPBE": -0.37, "ωB97M-V on a cluster": -0.55}, {"member": "NH₃", "r²SCAN+rVV10": -0.62, "CCSD(T) on a cluster": -0.54, "HSE06-D3(BJ)": -0.48, "rev-vdW-DF2": -0.61, "RPBE": -0.37, "ωB97M-V on a cluster": -0.55}, {"member": "none", "r²SCAN+rVV10": -0.62, "CCSD(T) on a cluster": -0.54, "HSE06-D3(BJ)": -0.48, "rev-vdW-DF2": -0.61, "RPBE": -0.37, "ωB97M-V on a cluster": -0.55}], "agreement": {"margin": 0.03, "all methods but CCSD(T) on a cluster and RPBE and ωB97M-V on a cluster": {"on_each_member's_sign": {"agree": 3, "disagree": 0}, "on_each_pair's_order": {"agree": 0, "disagree": 0, "too_close_to_tell": 3}}, "all methods": {"on_each_member's_sign": {"agree": 3, "disagree": 0}, "on_each_pair's_order": {"agree": 0, "disagree": 0, "too_close_to_tell": 3}}, "HSE06-D3(BJ) against r²SCAN+rVV10": {"on_each_member's_sign": {"agree": 3, "disagree": 0}, "on_each_pair's_order": {"agree": 0, "disagree": 0, "too_close_to_tell": 3}, "mean_difference": 0.14, "mean_absolute_difference_as_percent_of_the_mean_size": 22.6, "mean_absolute_difference_in_changes_between_members_as_percent_of_their_mean_size": null}, "rev-vdW-DF2 against r²SCAN+rVV10": {"on_each_member's_sign": {"agree": 3, "disagree": 0}, "on_each_pair's_order": {"agree": 0, "disagree": 0, "too_close_to_tell": 3}, "mean_difference": 0.01, "mean_absolute_difference_as_percent_of_the_mean_size": 1.6, "mean_absolute_difference_in_changes_between_members_as_percent_of_their_mean_size": null}, "CCSD(T) on a cluster against r²SCAN+rVV10": {"on_each_member's_sign": {"agree": 3, "disagree": 0}, "on_each_pair's_order": {"agree": 0, "disagree": 0, "too_close_to_tell": 3}, "mean_difference": 0.08, "mean_absolute_difference_as_percent_of_the_mean_size": 12.9, "mean_absolute_difference_in_changes_between_members_as_percent_of_their_mean_size": null}, "RPBE against r²SCAN+rVV10": {"on_each_member's_sign": {"agree": 3, "disagree": 0}, "on_each_pair's_order": {"agree": 0, "disagree": 0, "too_close_to_tell": 3}, "mean_difference": 0.25, "mean_absolute_difference_as_percent_of_the_mean_size": 40.3, "mean_absolute_difference_in_changes_between_members_as_percent_of_their_mean_size": null}, "ωB97M-V on a cluster against r²SCAN+rVV10": {"on_each_member's_sign": {"agree": 3, "disagree": 0}, "on_each_pair's_order": {"agree": 0, "disagree": 0, "too_close_to_tell": 3}, "mean_difference": 0.07, "mean_absolute_difference_as_percent_of_the_mean_size": 11.3, "mean_absolute_difference_in_changes_between_members_as_percent_of_their_mean_size": null}}}]}